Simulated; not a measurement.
{"formula": "NiCoGeO4", "space_group": "P4_122", "property": "orbital make-up of the electronic states", "method": {"name": "r²SCAN+U (U = 2.4 eV on Ni and 2.3 eV on Co), with Löwdin's projections of the states", "program": "our DFT code", "known_error": "In our tests on eleven compounds of Cr to Ni, VASP's U, which acts on other orbitals than our DFT code's, gave the d states 1 to 9 points more of the valence edge, in one made the lowest empty state another band's, and moved the d states' centre up by up to 0.4 eV and the anion's p down by up to 0.6 in the five where those were compared, while another choice of orbitals often changes a share by 10 to 60% of itself."}, "notes": ["Our DFT code projects the states on free atoms' orbitals, made orthogonal by Löwdin's method, and our own script averages over energy, so counts and shares are approximate.", "A shell's centre is the mean energy of the middle 80% of its filled states, over all its element's atoms, and its marks are the means around their 10% and 90% points. Its count includes its share of the bonds, so a formally empty shell has one too.", "What a shell has below the lowest energy that is counted, as in the 2s bands of N, O and F, is left out, so its count can be short.", "Energies are from the valence-band top, and states are counted down to −12 eV, or −17 for Ge 4s. A shell may have gaps between its marks, so its centre is a mean and needn't be a level. Weight in a distant band can pull a mark far out, and the centre too.", "The U lowers the filled states of the shell that it acts on and raises the empty ones, so these figures depend on its size.", "The shares of the highest filled and the lowest empty state are means over any states that are degenerate with them. Those within 0.3 eV can differ, since a flatter band nearby can outweigh that state.", "The remaining notes are on the crystal's structure and ground state.", "In our tests on oxides, the gap in r²SCAN with a U missed measured ones by 0.5 eV on average, and was about as often too wide as too narrow.", "r²SCAN+U can choose the wrong magnetic order, or give one to a crystal that really has none."], "caution": "Some of these results are doubtful; see the notes after them.", "values": {"filled_shells": {"Ni 3d": {"electrons_per_atom": 8.2, "centre_eV": -2.72, "lower_mark_eV": -5.5, "upper_mark_eV": -1.1}, "Co 3d": {"electrons_per_atom": 7.2, "centre_eV": -2.81, "lower_mark_eV": -5.5, "upper_mark_eV": -0.7}, "Ge 4s": {"electrons_per_atom": 0.6, "centre_eV": -8.48, "lower_mark_eV": -9.2, "upper_mark_eV": -5.1}, "Ge 4p": {"electrons_per_atom": 0.9, "centre_eV": -5.72, "lower_mark_eV": -6.9, "upper_mark_eV": -2.9}, "O 2p": {"electrons_per_atom": 5.1, "centre_eV": -3.82, "lower_mark_eV": -6.9, "upper_mark_eV": -1.2}}, "shares_within_0.3_eV_of_the_valence_band_top_percent": {"O 2p": 48, "Co 3d": 34, "Ni 3d": 15, "Ge 4p": 1, "the rest": 2}, "shares_within_0.3_eV_of_the_conduction_band_bottom_percent": {"Ge 4s": 17, "O 2p": 7, "Co 3d": 6, "Ni 3d": 1, "the rest": 69}, "shares_of_the_highest_filled_state_percent": {"O 2p": 53, "Co 3d": 31, "Ni 3d": 15, "the rest": 2}, "shares_of_the_lowest_empty_state_percent": {"Ge 4s": 17, "O 2p": 5, "Co 3d": 3, "Ni 3d": 1, "the rest": 75}}, "structure": {"cell": {"a": 5.908, "c": 8.252}, "sites": [["Ni", "4a", 0, 0.2517, 0], ["Co", "4c", 0.2478, 0.2478, 0.375], ["Ge", "4b", 0.5, 0.2471, 0], ["O", "8d", 0.0345, 0.2677, 0.7502], ["O", "8d", 0.2686, 0.4805, 0.9813]], "relaxed_in": "r²SCAN+U (U = 2.4 eV on Ni and 2.3 eV on Co)", "starting_structure": "a guess, made by putting other elements into another crystal's structure, and relaxing or resizing it with learned potentials"}, "ground_state": {"method": "r²SCAN+U", "program": "our DFT code", "energy_above_hull_meV_per_atom": 0, "magnetic_order": "antiferromagnetic"}, "notes_on_the_results": {"notes": ["The rest of the states lies in shells that aren't named, such as most elements' outer s, or in no orbital, as between the atoms. At the conduction-band bottom it is so large that the named shells are a poor description. Most metals' empty p shells aren't projected on, so their neighbours' counts and shares take in part of that weight.", "The remaining notes are on the crystal's structure and ground state.", "The electrons with a U may settle in several states, and this is the lowest that a search found in this cell."]}, "run_times": {"this_property": ["Our DFT code, r²SCAN+U single point with density of states (56 atoms, 3×3×3 k-mesh, 7×7×7 k-mesh for the density of states, spin-polarised): 5.1 min on 16 vCPUs (Intel Xeon)."]}}